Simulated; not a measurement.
{"formula": "CuGa2AsSe2", "space_group": "Cmc2_1", "property": "elastic stiffness", "method": {"name": "r²SCAN, from the stresses under strains of about 1% with the atoms relaxed, at 0 K", "program": "dft", "known_error": "In our tests of r²SCAN on semiconductors and insulators without moments, the bulk modulus was typically 6% from the measured one (167 crystals), and the shear modulus 4%, mostly too high (57). The strained cells have tetrahedra with Blöchl's correction."}, "notes": ["The constants are the independent ones, in Voigt's notation, with x along a and y in the plane of a and b.", "The first three moduli are a polycrystal's, as Hill's means of Reuss's and Voigt's bounds, and they give the sound speeds and the Debye temperature. The hydrostatic bulk modulus is a single crystal's, in the limit of zero pressure. The minimum conductivity is Cahill's estimate of what vibrations alone would carry in the same solid fully disordered, at high temperature, and isn't the crystal's.", "An elastically stable crystal can still have unstable vibrations.", "The remaining notes are on the crystal's structure and ground state.", "r²SCAN puts Cu's and Ag's filled d levels too high, so such a compound's gap is typically 0.6 to 1.1 eV too narrow, and can close."], "values": {"bulk_modulus_GPa": 63.7, "shear_modulus_GPa": 32.1, "young_modulus_GPa": 82.4, "poisson_ratio": 0.28, "elastically_stable": true, "elastic_constants_GPa": {"C11": 112, "C12": 45.6, "C13": 31.8, "C22": 111, "C23": 32.5, "C33": 131, "C44": 24.6, "C55": 26.1, "C66": 32.9}, "density_g_per_cm3": 5.36, "hydrostatic_bulk_modulus_GPa": 63.7, "bulk_modulus_bounds_GPa": [63.7, 63.7], "shear_modulus_bounds_GPa": [31.2, 33.0], "universal_anisotropy_index": 0.28, "bulk_over_shear_modulus": 1.99, "young_moduli_along_x_y_z_GPa": [90.5, 89.0, 117], "linear_compressibilities_along_x_y_z_per_TPa": [5.31, 5.37, 5.03], "longitudinal_sound_speed_km_per_s": 4.45, "transverse_sound_speed_km_per_s": 2.44, "mean_sound_speed_km_per_s": 2.73, "debye_temperature_K": 287, "minimum_lattice_thermal_conductivity_W_per_m_K": 0.65}, "structure": {"cell": {"a": 11.905, "b": 6.869, "c": 6.599}, "sites": [["Cu", "4a", 0, 0.1682, 0], ["Ga", "8b", 0.1553, 0.3238, 0.4846], ["As", "4a", 0, 0.1472, 0.3544], ["Se", "8b", 0.1669, 0.3335, 0.8659]], "relaxed_in": "r²SCAN", "starting_structure": "a calculated one from the Alexandria database"}, "ground_state": {"method": "r²SCAN", "program": "dft", "energy_above_hull_meV_per_atom": 99, "magnetic_order": "none"}, "run_times": {"this_property": ["r²SCAN relaxation in a fixed cell for the elastic constants, 6 runs (12 atoms, 1,100 k-points): from 69 s to 1.7 min (both of those: 5 steps) on 16 vCPUs, summing to 8.3 min."]}}